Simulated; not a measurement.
{"formula": "AgPd(IO3)3", "space_group": "P-1", "property": "relaxed structure and ground state", "method": {"name": "HSEsol", "program": "dft", "in_general": "The crystal is relaxed with density functional theory in a plane-wave PAW code, using HSEsol, a hybrid of PBEsol with a quarter of exact exchange at short range, with spin. DFT starts from a learned potential's guess (PET-MAD or PET-OMat) where that lies near the starting structure, and from the starting structure too where the guess goes far. A few collinear magnetic orders are tried wherever a moment survives, and the relaxation keeps the starting symmetry unless such an order lowers it. All this is at 0 K, for perfectly ordered crystals, without zero-point energy, spin–orbit coupling, a Hubbard U or long-range dispersion forces. Here r²SCAN relaxes each crystal first and searches its magnetic orders. HSEsol then relaxes it again on a coarser k-mesh, and its energy is corrected to the usual mesh by the change that r²SCAN shows between the two. In HSE06, where we tested it, that leaves an error of about 2 meV per atom in an insulator, and up to 20 in a metal. Where both functionals give a crystal no moments and a gap of over 0.15 eV, and r²SCAN shows that the coarser mesh displaces its structure, that is corrected in the same way.", "caveats": ["HSEsol keeps HSE06's screening length, which HSE06's authors chose partly by its agreement with 13 solids' measured band gaps, and this crystal may have been among them."]}, "values": {"volume_Å3_per_atom": 15.42, "density_g_per_cm3": 5.68, "formation_energy_eV_per_atom": -0.27, "band_gap_eV": 3.52, "least_direct_gap_eV": 3.52, "magnetic_order": "none"}, "structure": {"cell": {"a": 7.441, "b": 8.04, "c": 8.248, "alpha": 63.66, "beta": 77.73, "gamma": 82.91}, "sites": [["Ag", "2i", 0.3281, 0.1516, 0.1605], ["Pd", "1a", 0, 0, 0], ["Pd", "1b", 0, 0, 0.5], ["I", "2i", 0.2765, 0.6512, 0.7496], ["I", "2i", 0.2779, 0.2049, 0.5974], ["I", "2i", 0.2991, 0.7084, 0.2178], ["O", "2i", 0.0767, 0.2175, 0.7657], ["O", "2i", 0.1344, 0.8677, 0.7074], ["O", "2i", 0.1412, 0.2225, 0.4291], ["O", "2i", 0.2414, 0.5733, -0.009], ["O", "2i", 0.2663, 0.9345, 0.0211], ["O", "2i", 0.3164, 0.4452, 0.5078], ["O", "2i", 0.3277, 0.8183, 0.3595], ["O", "2i", 0.461, 0.3302, 0.8586], ["O", "2i", 0.4934, 0.7648, 0.6763]], "relaxed_in": "HSEsol", "starting_structure": "a measured one from the Crystallography Open Database", "before_relaxation": {"space_group": "P-1", "cell": {"a": 7.315, "b": 7.991, "c": 8.575, "alpha": 63.75, "beta": 76.59, "gamma": 82.27}, "sites": [["Ag", "2i", 0.3167, 0.1786, 0.1575], ["Pd", "1a", 0, 0, 0], ["Pd", "1b", 0, 0, 0.5], ["I", "2i", 0.2465, 0.644, 0.768], ["I", "2i", 0.2798, 0.2091, 0.603], ["I", "2i", 0.3058, 0.7156, 0.2144], ["O", "2i", 0.0791, 0.2238, 0.7721], ["O", "2i", 0.0894, 0.8586, 0.731], ["O", "2i", 0.1405, 0.2263, 0.4422], ["O", "2i", 0.2136, 0.5601, 0.0035], ["O", "2i", 0.2738, 0.9311, 0.0134], ["O", "2i", 0.3214, 0.4513, 0.5092], ["O", "2i", 0.325, 0.8335, 0.3455], ["O", "2i", 0.4461, 0.3266, 0.8576], ["O", "2i", 0.4625, 0.7641, 0.6871]]}}, "measured": ["Measured at 173 K: a = 7.315 Å, b = 7.991 Å, c = 8.575 Å, α = 63.75°, β = 76.59° and γ = 82.27° (Sun et al., Inorganic Chemistry, 2010; COD 4316839). The relaxed volume is 1.2% smaller. In the measured cell, the relaxed fractional coordinates put the farthest atom 0.34 Å from its measured place."], "notes_on_the_results": {"notes": ["Relaxed AgPd(IO₃)₃: space group P-1, 28 atoms in the primitive cell, 15.42 Å³ per atom, 5.68 g/cm³", "Neighbours: Ag has 5 O at 2.32 to 2.60 Å [1 more O at 3.08 Å]. Pd1 and Pd2 have 4 O at 1.97 to 2.01 Å [PdO₄ square]. I1 has 3 O (1 at 1.77, 1 at 1.81 and 1 at 1.85 Å) [IO₃ trigonal pyramid]. I2 and I3 have 4 O (3 at 1.77 to 1.85 and 1 at 2.41 to 2.46 Å) [IO₃ trigonal pyramid]. O1 and O2 have 1 I at 1.84 to 1.85 Å and 1 Pd at 1.97 to 1.98 Å (I–O–Pd 122 to 125°). O3 and O5 have 1 I at 1.84 to 1.85 Å, 1 Pd at 1.98 to 2.01 Å (I–O–Pd 113 to 115°) and 1 Ag at 2.60 Å. O4 has 1 I at 1.77 Å. O6 has 2 I at 1.77 and 2.41 Å (135° apart). O7 and O8 have 1 I at 1.80 to 1.81 Å and 1 Ag at 2.32 to 2.44 Å (I–O–Ag 106 to 119°). O9 has 2 I at 1.81 and 2.46 Å and 1 Ag at 2.41 Å. The shortest Ag–Pd distance is 3.18 Å.", "The strongest bonds, judged by their lengths, form a three-dimensional network, which would be layers without the I–O bonds of 2.41 Å or more.", "Formation energy: −0.270 eV per atom, from fcc Ag (space group Fm-3m), fcc Pd (space group Fm-3m, ferromagnetic in the lowest state that our search found in HSEsol, unlike the real metal), solid I₂ (space group Cmce) and O₂ molecules.", "Magnetism: no moments.", "r²SCAN had relaxed the crystal to 15.76 Å³ per atom.", "Band gap (HSEsol): 3.52 eV, direct, at the zone-boundary point k = (0.5, 0, 0.5). The valence bands are as high at the zone-boundary point k = (0, 0.5, 0), to within 0.01 eV. On this structure r²SCAN's gap is 2.06 eV, and its least direct gap is 2.09 eV. Here k is in the reciprocal axes of the conventional cell."]}, "run_times": {"this_calculation": ["The learned potential PET-MAD, first guess at the structure, which DFT may not use (28 atoms): 18 s on 4 vCPUs (Intel Xeon).", "r²SCAN single point, 3 runs (28 atoms): from 12 s (3×3×3 k-mesh, spin-polarised) to 19 s (120 k-points) on 16 vCPUs (AMD EPYC), summing to 47 s.", "r²SCAN single point (28 atoms, 12 k-points): 9 s on 4 vCPUs (AMD EPYC).", "r²SCAN relaxation (28 atoms, 3×3×3 k-mesh, 12 steps): 23 s on 16 vCPUs (AMD EPYC).", "HSEsol relaxation (28 atoms, 12 k-points, 13 steps): 29 min on 16 vCPUs (AMD EPYC).", "r²SCAN single point with band energies, 3 runs (28 atoms, 3×3×3 k-mesh): from 6 s (bands at 15 k-points) to 20 s (bands at 117 k-points) on 16 vCPUs (AMD EPYC), summing to 36 s.", "HSEsol single point with band energies (28 atoms, 3×3×3 k-mesh, bands at 4 k-points): 3.6 min on 32 vCPUs (AMD EPYC).", "Together these used 10 vCPU-hours."]}}